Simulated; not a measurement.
{"material": "Y₂In on SiGe(001)", "family": "metallic compounds on silicon and germanium", "design": {"semiconductor": "SiGe", "face": "(001)", "contact": "Y2In"}, "name": "Y₂In on SiGe(001)", "semiconductor": "SiGe", "semiconductor_face": "(001)", "contact": "Y2In", "contact_structure": "relaxed from COD 1539401", "contact_space_group": "P6_3/mmc", "spin": "none, so any magnetic order is left out", "terminating_element": null, "segregated_element": null, "method": "Periodic cells of alternating semiconductor and contact, each with two interfaces and its own orientation of the contact, which takes the strain. The learned potential PET-MAD chose each cell's endings and arrangement. Our DFT code then relaxed all but the semiconductor's middle in r²SCAN (PAW, 480 eV). A barrier joins r²SCAN's Fermi level to the bulk's HSE06 band edges through the electrostatic potential in that middle, with spin–orbit coupling in the valence edge. It and the interface energy are means of the cell's two interfaces. The interface energy is against the bulk semiconductor and the strained contact, whose strain energy is the learned potential's, at the chemical potentials given, and against the pure element for any added atoms. A relaxation has settled once its forces are under 0.12 eV/Å and the next step promises under 0.03 eV, or once they are under 0.35 eV/Å and two steps have gained under 0.03 eV.", "check_against_measurements": {"summary": "This method failed its comparison with measurements on such contacts. Against published barriers of 12 compound contacts on Si and Ge, half of them sputtered nitrides and most with one reading, it was 0.30 eV off (root mean square). The difference between two contacts was 0.36 eV off, which is worse than the 0.26 eV of predicting none, and had the right sign in only 7 of 18 pairs that differ by 0.2 eV or more. Three of the nitrides, including the worst miss, had an amorphous layer at the interface, which the calculation lacks, but it fails without them too. SiGe and interface energies are unchecked. So these values are this method's, and aren't known to be a real contact's.", "properties": {}}, "notes": ["every interface is clean and at 0 K; the search lets the outer 3 to 4 Å of each crystal mix, which for a reactive metal can take up most or all of the contact, as that may be only 11 Å thick", "the search is short and can miss the lowest arrangement, and the barriers have no image lowering or band bending", "the k-mesh is shifted to leave out the zone's centre, so states at a band's very edge aren't sampled; a negative barrier means that the Fermi level lies in the band, and its size is rough", "VASP supplied the band edges' small steps from the k-mesh to the true extrema, and the spin–orbit shift", "SiGe is an ordered crystal, which stands for the alloy with equal parts"], "caution": "Some of these results are doubtful; see the notes after them.", "electron_barrier_eV": 0.33, "hole_barrier_eV": 0.7, "hse06_band_gap_eV": 1.03, "interface_energy_J_per_m2": -1.07, "values_are": "means over the cells", "cells_without_a_result": 0, "barrier_standard_error_eV": 0.18, "barrier_standard_error_is": "from these cells' scatter", "chemical_potentials_against_the_elements_eV": {"Si": 0.01, "Ge": 0.01, "Y": -0.38, "In": -0.77}, "cells": [{"contact_face": "(10-11)", "contact_strains_percent": [2.9, 1.1], "area_angstrom2": 46.1, "formula": "Ge27In6Si24Y18", "electron_barrier_eV": 0.15, "hole_barrier_eV": 0.88, "interface_energy_J_per_m2": -1.26, "depth_of_the_deepest_atom_whose_bonding_differs_from_the_bulks_angstrom": 4.2, "k_mesh": [6, 4, 1], "largest_force_eV_per_angstrom": 0.046, "relaxation_settled": true, "thickest_mixed_layer_angstrom": 2.7, "contact_atoms": 24, "contact_atoms_over_3.6_angstrom_from_the_semiconductors": 8, "structure_from_the_learned_potential": {"lattice_angstrom": [[3.921, 3.921, 0.0], [-7.841, 3.921, 0.0], [4.005, -1.675, 37.17]], "species": ["In", "Y", "In", "Y", "Y", "Y", "Ge", "Ge", "Ge", "Si", "Si", "Si", "Y", "Y", "Ge", "Ge", "Ge", "Si", "Si", "Si", "Ge", "Ge", "Ge", "Si", "Si", "Si", "Ge", "Ge", "Ge", "Si", "Si", "Si", "Ge", "Ge", "Ge", "Si", "Si", "Si", "Ge", "Ge", "Ge", "Si", "Si", "Si", "Ge", "Ge", "Ge", "Si", "Si", "Si", "Ge", "Ge", "Ge", "Si", "Si", "Si", "Y", "Y", "Y", "Ge", "Ge", "Y", "Ge", "Y", "In", "In", "Y", "Y", "Y", "In", "Y", "In", "Y", "Y", "Y"], "cartesian_positions_angstrom": [[-3.296, 7.38, -14.678], [-3.819, 3.984, -14.453], [-0.089, 4.149, -14.088], [-1.806, 1.962, -12.278], [2.02, 2.072, -12.328], [-1.86, 5.967, -12.081], [-3.73, 3.957, -11.449], [0.145, 3.953, -11.187], [-0.036, 0.061, -11.082], [-5.725, 4.14, -9.976], [-4.885, 6.419, -9.399], [-2.77, 5.399, -9.34], [-3.876, 1.998, -9.016], [0.044, 2.037, -8.913], [2.009, 4.038, -7.74], [-1.984, 3.783, -7.693], [-5.916, 3.676, -7.595], [-3.909, 3.928, -6.256], [-0.04, -0.008, -6.247], [0.018, 3.921, -6.286], [-3.921, 5.881, -4.852], [0.0, 1.96, -4.852], [-3.921, 1.96, -4.852], [-1.96, 1.96, -3.465], [-1.96, 5.881, -3.465], [1.96, 1.96, -3.465], [-1.96, 3.921, -2.079], [-5.881, 3.921, -2.079], [1.96, 3.921, -2.079], [0.0, 0.0, -0.693], [0.0, 3.921, -0.693], [-3.921, 3.921, -0.693], [0.0, 1.96, 0.693], [-3.921, 1.96, 0.693], [-3.921, 5.881, 0.693], [-1.96, 5.881, 2.079], [1.96, 1.96, 2.079], [-1.96, 1.96, 2.079], [-5.881, 3.921, 3.465], [1.96, 3.921, 3.465], [-1.96, 3.921, 3.465], [0.0, 3.921, 4.852], [-3.921, 3.921, 4.852], [0.0, 0.0, 4.852], [-3.911, 1.961, 6.249], [-3.926, 5.878, 6.242], [-0.003, 1.96, 6.241], [1.95, 1.969, 7.629], [-1.961, 5.866, 7.628], [-1.952, 1.957, 7.657], [-5.869, 3.916, 8.982], [1.913, 3.9, 9.046], [-1.938, 3.927, 9.031], [-3.927, 7.78, 10.445], [-4.021, 3.821, 10.527], [0.087, 3.918, 10.697], [-1.864, 2.02, 11.35], [-2.156, 5.784, 11.457], [-5.868, 5.729, 11.746], [3.583, 3.912, 12.985], [-4.567, 3.475, 13.324], [0.31, 4.381, 13.648], [-2.172, 3.112, 14.076], [-3.283, 5.81, 14.948], [0.979, 1.508, 15.037], [-4.012, 2.436, 16.109], [-1.182, 3.588, 16.893], [2.342, 3.974, 16.709], [-5.88, 4.4, 17.758], [-3.148, 5.606, 18.641], [-3.459, 2.004, 19.182], [0.06, 2.434, 19.46], [2.799, 3.61, 20.412], [-5.437, 3.992, 21.328], [-1.976, 4.454, 21.236]]}, "structure_relaxed_in_r2scan": {"lattice_angstrom": [[3.921, 3.921, 0.0], [-7.841, 3.921, 0.0], [4.021, -1.725, 37.108]], "species": ["In", "Y", "In", "Y", "Y", "Y", "Ge", "Ge", "Ge", "Si", "Si", "Si", "Y", "Y", "Ge", "Ge", "Ge", "Si", "Si", "Si", "Ge", "Ge", "Ge", "Si", "Si", "Si", "Ge", "Ge", "Ge", "Si", "Si", "Si", "Ge", "Ge", "Ge", "Si", "Si", "Si", "Ge", "Ge", "Ge", "Si", "Si", "Si", "Ge", "Ge", "Ge", "Si", "Si", "Si", "Ge", "Ge", "Ge", "Si", "Si", "Si", "Y", "Y", "Y", "Ge", "Ge", "Y", "Ge", "Y", "In", "In", "Y", "Y", "Y", "In", "Y", "In", "Y", "Y", "Y"], "cartesian_positions_angstrom": [[-3.408, 7.437, -14.57], [-3.826, 3.967, -14.413], [-0.107, 4.154, -14.098], [-1.796, 1.933, -12.277], [2.008, 2.062, -12.302], [-1.867, 5.947, -12.079], [-3.726, 3.92, -11.415], [0.131, 3.923, -11.125], [-0.046, 0.029, -11.049], [-5.729, 4.079, -9.949], [-4.873, 6.332, -9.379], [-2.773, 5.274, -9.415], [-3.896, 1.95, -8.968], [0.058, 2.006, -8.896], [2.013, 3.99, -7.746], [-1.98, 3.741, -7.689], [-5.898, 3.61, -7.56], [-3.901, 3.931, -6.24], [-0.031, -0.016, -6.236], [0.026, 3.917, -6.272], [-3.921, 5.881, -4.852], [0.0, 1.96, -4.852], [-3.921, 1.96, -4.852], [-1.96, 1.96, -3.465], [-1.96, 5.881, -3.465], [1.96, 1.96, -3.465], [-1.96, 3.921, -2.079], [-5.881, 3.921, -2.079], [1.96, 3.921, -2.079], [0.0, 0.0, -0.693], [0.0, 3.921, -0.693], [-3.921, 3.921, -0.693], [0.0, 1.96, 0.693], [-3.921, 1.96, 0.693], [-3.921, 5.881, 0.693], [-1.96, 5.881, 2.079], [1.96, 1.96, 2.079], [-1.96, 1.96, 2.079], [-5.881, 3.921, 3.465], [1.96, 3.921, 3.465], [-1.96, 3.921, 3.465], [0.0, 3.921, 4.852], [-3.921, 3.921, 4.852], [0.0, 0.0, 4.852], [-3.894, 1.966, 6.233], [-3.913, 5.879, 6.245], [0.011, 1.96, 6.241], [1.965, 1.966, 7.628], [-1.931, 5.883, 7.6], [-1.938, 1.972, 7.63], [-5.85, 3.915, 8.974], [1.919, 3.915, 9.028], [-1.936, 3.945, 9.0], [-3.914, 7.792, 10.435], [-3.956, 3.855, 10.482], [0.067, 3.926, 10.662], [-1.864, 2.009, 11.285], [-2.115, 5.838, 11.446], [-5.832, 5.719, 11.708], [3.504, 3.897, 13.024], [-4.858, 3.485, 13.61], [0.26, 4.364, 13.61], [-2.334, 3.189, 13.94], [-3.358, 5.774, 14.97], [0.91, 1.484, 14.984], [-4.056, 2.343, 16.112], [-1.256, 3.493, 16.839], [2.29, 3.887, 16.78], [-5.885, 4.374, 17.689], [-3.167, 5.596, 18.657], [-3.527, 2.023, 19.154], [0.055, 2.399, 19.422], [2.729, 3.639, 20.43], [-5.492, 3.992, 21.243], [-1.994, 4.393, 21.235]]}}, {"contact_face": "(0001)", "contact_strains_percent": [2.9, -1.0], "area_angstrom2": 76.9, "formula": "Ge50In15Si46Y35", "electron_barrier_eV": 0.51, "hole_barrier_eV": 0.52, "interface_energy_J_per_m2": -0.87, "k_mesh": [6, 2, 1], "largest_force_eV_per_angstrom": 0.11, "relaxation_settled": true, "thickest_mixed_layer_angstrom": 4.6, "contact_atoms": 50, "contact_atoms_over_3.6_angstrom_from_the_semiconductors": 23, "structure_from_the_learned_potential": {"lattice_angstrom": [[3.921, 3.921, 0.0], [-11.762, 7.841, 0.0], [-3.22, 2.419, 44.434]], "species": ["Ge", "In", "In", "Y", "In", "Y", "Ge", "Ge", "Ge", "Y", "Y", "Y", "Ge", "Y", "Y", "Si", "Si", "Si", "Si", "Si", "Ge", "Ge", "Ge", "Ge", "Ge", "Si", "Si", "Si", "Si", "Si", "Ge", "Ge", "Ge", "Ge", "Ge", "Si", "Si", "Si", "Si", "Si", "Ge", "Ge", "Ge", "Ge", "Ge", "Si", "Si", "Si", "Si", "Si", "Ge", "Ge", "Ge", "Ge", "Ge", "Si", "Si", "Si", "Si", "Si", "Ge", "Ge", "Ge", "Ge", "Ge", "Si", "Si", "Si", "Si", "Si", "Ge", "Ge", "Ge", "Ge", "Ge", "Si", "Si", "Si", "Si", "Si", "Ge", "Ge", "Ge", "Ge", "Ge", "Si", "Si", "Si", "Si", "Si", "Ge", "Ge", "Ge", "Ge", "Ge", "Si", "Si", "Si", "Si", "Y", "Y", "Y", "Ge", "Si", "Ge", "Y", "Y", "Y", "Si", "Ge", "Ge", "In", "Y", "In", "In", "Ge", "Y", "Y", "Y", "In", "In", "In", "Y", "Y", "Y", "Y", "Y", "Y", "In", "In", "In", "Y", "Y", "Y", "Y", "Y", "Y", "In", "In", "In", "Y", "Y", "Y", "Y", "Y", "Y"], "cartesian_positions_angstrom": [[-7.097, 6.51, -16.26], [-2.661, 4.947, -16.66], [-8.451, 10.815, -16.439], [-9.454, 8.012, -16.087], [-4.566, 6.829, -15.023], [0.73, 5.685, -16.159], [-0.895, 3.55, -15.135], [-0.489, 1.115, -14.756], [-4.314, 3.871, -14.269], [-6.862, 9.208, -13.876], [-7.132, 5.368, -13.422], [1.619, 2.835, -13.703], [-9.324, 7.746, -13.166], [-2.055, 5.588, -13.25], [-2.075, 2.19, -12.574], [-11.616, 7.773, -12.126], [-5.118, 7.485, -12.261], [-0.047, 4.04, -11.743], [-4.481, 3.925, -11.842], [-7.491, 7.707, -11.47], [0.094, 1.906, -10.487], [-4.134, 5.935, -10.562], [-7.701, 9.879, -10.412], [-7.813, 5.61, -10.406], [-0.116, 5.943, -10.303], [-1.931, 1.984, -9.09], [-9.726, 9.789, -9.076], [-2.13, 5.936, -9.06], [-5.8, 9.802, -8.986], [-5.933, 5.852, -8.968], [1.96, 3.926, -7.684], [-1.979, 3.947, -7.676], [-9.764, 7.854, -7.63], [-5.877, 7.838, -7.608], [-1.974, 7.83, -7.59], [0.002, 0.005, -6.265], [-3.93, 7.842, -6.219], [-7.828, 7.848, -6.226], [-0.004, 3.931, -6.272], [-3.916, 3.905, -6.242], [0.0, 1.96, -4.852], [-7.841, 5.881, -4.852], [-7.841, 9.802, -4.852], [0.0, 5.881, -4.852], [-3.921, 5.881, -4.852], [-5.881, 9.802, -3.465], [-1.96, 5.881, -3.465], [-5.881, 5.881, -3.465], [1.96, 1.96, -3.465], [-1.96, 1.96, -3.465], [-9.802, 7.841, -2.079], [-5.881, 3.921, -2.079], [-5.881, 7.841, -2.079], [1.96, 3.921, -2.079], [-1.96, 3.921, -2.079], [-3.921, 7.841, -0.693], [0.0, 3.921, -0.693], [-3.921, 3.921, -0.693], [-7.841, 7.841, -0.693], [0.0, 0.0, -0.693], [-7.841, 5.881, 0.693], [0.0, 5.881, 0.693], [-3.921, 5.881, 0.693], [-7.841, 9.802, 0.693], [0.0, 1.96, 0.693], [-1.96, 5.881, 2.079], [1.96, 1.96, 2.079], [-1.96, 1.96, 2.079], [-5.881, 5.881, 2.079], [-5.881, 9.802, 2.079], [-5.881, 3.921, 3.465], [1.96, 3.921, 3.465], [-1.96, 3.921, 3.465], [-5.881, 7.841, 3.465], [-9.802, 7.841, 3.465], [0.0, 3.921, 4.852], [-7.841, 7.841, 4.852], [0.0, 0.0, 4.852], [-3.921, 3.921, 4.852], [-3.921, 7.841, 4.852], [0.046, 5.865, 6.286], [-7.861, 9.809, 6.22], [0.016, 1.97, 6.261], [-3.929, 5.883, 6.232], [-7.892, 5.871, 6.216], [-5.924, 9.77, 7.623], [1.981, 1.941, 7.653], [-1.962, 5.792, 7.636], [-5.924, 6.012, 7.577], [-1.897, 1.888, 7.726], [-5.934, 3.97, 8.724], [-9.508, 7.793, 8.939], [-6.217, 7.915, 9.118], [-1.818, 3.798, 9.197], [2.198, 3.84, 9.147], [-3.962, 8.109, 10.13], [-11.349, 7.654, 10.513], [0.269, 3.786, 10.59], [-3.428, 3.763, 11.232], [-5.524, 5.705, 10.95], [-1.907, 6.121, 10.894], [-8.241, 8.091, 11.509], [0.695, 1.74, 11.925], [-6.613, 10.254, 12.421], [0.551, 5.553, 12.328], [-4.467, 8.302, 12.895], [2.58, 3.665, 12.997], [-1.238, 3.394, 13.469], [-6.679, 6.557, 13.614], [-3.436, 5.447, 13.233], [-9.049, 7.105, 14.263], [-5.53, 3.82, 14.018], [-7.279, 9.247, 15.168], [0.872, 1.362, 15.03], [0.282, 5.783, 15.212], [-5.243, 7.11, 15.548], [-3.024, 5.178, 16.147], [2.253, 3.865, 16.537], [-7.595, 5.5, 16.259], [-6.002, 3.967, 18.55], [-0.639, 2.706, 18.393], [-7.217, 9.361, 18.424], [0.152, 5.8, 18.4], [-10.128, 8.343, 18.064], [-5.153, 7.03, 18.441], [-2.884, 4.858, 19.926], [2.427, 3.587, 19.955], [-8.154, 6.208, 19.99], [0.214, 5.739, 21.676], [-10.215, 8.37, 21.646], [-5.045, 6.982, 21.691], [-5.988, 3.997, 21.799], [-0.67, 2.722, 21.73], [-7.16, 9.218, 21.711], [-2.9, 4.812, 23.365], [2.447, 3.582, 23.372], [-8.177, 6.318, 23.592], [-5.914, 3.962, 25.019], [-0.831, 2.74, 24.998], [-7.19, 9.394, 25.013], [0.181, 5.646, 24.955], [-10.308, 8.589, 25.085], [-5.037, 7.047, 24.891], [-3.018, 4.778, 26.876], [2.769, 3.412, 27.042], [-9.012, 6.477, 27.582]]}, "structure_relaxed_in_r2scan": {"lattice_angstrom": [[3.921, 3.921, 0.0], [-11.762, 7.841, 0.0], [-3.151, 2.409, 44.444]], "species": ["Ge", "In", "In", "Y", "In", "Y", "Ge", "Ge", "Ge", "Y", "Y", "Y", "Ge", "Y", "Y", "Si", "Si", "Si", "Si", "Si", "Ge", "Ge", "Ge", "Ge", "Ge", "Si", "Si", "Si", "Si", "Si", "Ge", "Ge", "Ge", "Ge", "Ge", "Si", "Si", "Si", "Si", "Si", "Ge", "Ge", "Ge", "Ge", "Ge", "Si", "Si", "Si", "Si", "Si", "Ge", "Ge", "Ge", "Ge", "Ge", "Si", "Si", "Si", "Si", "Si", "Ge", "Ge", "Ge", "Ge", "Ge", "Si", "Si", "Si", "Si", "Si", "Ge", "Ge", "Ge", "Ge", "Ge", "Si", "Si", "Si", "Si", "Si", "Ge", "Ge", "Ge", "Ge", "Ge", "Si", "Si", "Si", "Si", "Si", "Ge", "Ge", "Ge", "Ge", "Ge", "Si", "Si", "Si", "Si", "Y", "Y", "Y", "Ge", "Si", "Ge", "Y", "Y", "Y", "Si", "Ge", "Ge", "In", "Y", "In", "In", "Ge", "Y", "Y", "Y", "In", "In", "In", "Y", "Y", "Y", "Y", "Y", "Y", "In", "In", "In", "Y", "Y", "Y", "Y", "Y", "Y", "In", "In", "In", "Y", "Y", "Y", "Y", "Y", "Y"], "cartesian_positions_angstrom": [[-7.14, 6.498, -16.24], [-2.684, 4.928, -16.529], [-8.482, 10.81, -16.426], [-9.507, 8.004, -16.065], [-4.586, 6.865, -15.041], [0.761, 5.664, -16.145], [-0.874, 3.573, -15.075], [-0.511, 1.105, -14.737], [-4.427, 3.784, -14.322], [-6.866, 9.175, -13.846], [-7.084, 5.345, -13.392], [1.62, 2.807, -13.672], [-9.368, 7.738, -13.154], [-2.166, 5.576, -13.176], [-2.098, 2.165, -12.552], [-11.629, 7.734, -12.084], [-5.054, 7.518, -12.204], [-0.097, 4.033, -11.736], [-4.57, 3.965, -11.869], [-7.485, 7.687, -11.475], [0.082, 1.902, -10.49], [-4.122, 5.927, -10.542], [-7.684, 9.866, -10.398], [-7.796, 5.6, -10.387], [-0.114, 5.961, -10.325], [-1.936, 1.988, -9.07], [-9.728, 9.776, -9.08], [-2.111, 5.951, -9.044], [-5.788, 9.793, -8.973], [-5.924, 5.871, -8.946], [1.96, 3.919, -7.688], [-1.966, 3.952, -7.672], [-9.763, 7.849, -7.63], [-5.862, 7.841, -7.592], [-1.968, 7.845, -7.582], [0.006, 0.004, -6.268], [-3.921, 7.844, -6.209], [-7.825, 7.847, -6.224], [0.003, 3.932, -6.268], [-3.909, 3.905, -6.242], [0.0, 1.96, -4.852], [-7.841, 5.881, -4.852], [-7.841, 9.802, -4.852], [0.0, 5.881, -4.852], [-3.921, 5.881, -4.852], [-5.881, 9.802, -3.465], [-1.96, 5.881, -3.465], [-5.881, 5.881, -3.465], [1.96, 1.96, -3.465], [-1.96, 1.96, -3.465], [-9.802, 7.841, -2.079], [-5.881, 3.921, -2.079], [-5.881, 7.841, -2.079], [1.96, 3.921, -2.079], [-1.96, 3.921, -2.079], [-3.921, 7.841, -0.693], [0.0, 3.921, -0.693], [-3.921, 3.921, -0.693], [-7.841, 7.841, -0.693], [0.0, 0.0, -0.693], [-7.841, 5.881, 0.693], [0.0, 5.881, 0.693], [-3.921, 5.881, 0.693], [-7.841, 9.802, 0.693], [0.0, 1.96, 0.693], [-1.96, 5.881, 2.079], [1.96, 1.96, 2.079], [-1.96, 1.96, 2.079], [-5.881, 5.881, 2.079], [-5.881, 9.802, 2.079], [-5.881, 3.921, 3.465], [1.96, 3.921, 3.465], [-1.96, 3.921, 3.465], [-5.881, 7.841, 3.465], [-9.802, 7.841, 3.465], [0.0, 3.921, 4.852], [-7.841, 7.841, 4.852], [0.0, 0.0, 4.852], [-3.921, 3.921, 4.852], [-3.921, 7.841, 4.852], [0.045, 5.863, 6.289], [-7.852, 9.804, 6.216], [0.018, 1.98, 6.256], [-3.926, 5.884, 6.229], [-7.878, 5.875, 6.228], [-5.923, 9.777, 7.616], [1.978, 1.933, 7.639], [-1.96, 5.796, 7.626], [-5.9, 6.044, 7.581], [-1.89, 1.898, 7.728], [-5.928, 3.982, 8.703], [-9.553, 7.798, 8.928], [-6.191, 7.954, 9.155], [-1.802, 3.825, 9.199], [2.198, 3.832, 9.137], [-3.944, 8.114, 10.108], [-11.378, 7.62, 10.506], [0.281, 3.792, 10.588], [-3.396, 3.777, 11.175], [-5.505, 5.726, 10.91], [-1.892, 6.168, 10.883], [-8.3, 8.064, 11.462], [0.703, 1.746, 11.886], [-6.597, 10.183, 12.394], [0.59, 5.586, 12.281], [-4.455, 8.279, 12.865], [2.628, 3.649, 12.978], [-1.201, 3.386, 13.437], [-6.711, 6.568, 13.604], [-3.452, 5.419, 13.191], [-9.065, 7.086, 14.266], [-5.541, 3.793, 14.034], [-7.272, 9.207, 15.168], [0.931, 1.364, 14.974], [0.298, 5.755, 15.148], [-5.222, 7.045, 15.523], [-3.01, 5.098, 16.153], [2.254, 3.889, 16.505], [-7.58, 5.463, 16.239], [-6.032, 3.965, 18.564], [-0.67, 2.721, 18.361], [-7.256, 9.368, 18.419], [0.139, 5.801, 18.399], [-10.169, 8.356, 18.018], [-5.186, 7.026, 18.405], [-2.875, 4.85, 19.954], [2.411, 3.62, 19.935], [-8.184, 6.215, 19.97], [0.219, 5.753, 21.676], [-10.239, 8.371, 21.634], [-5.054, 6.974, 21.716], [-5.995, 3.995, 21.81], [-0.666, 2.738, 21.743], [-7.189, 9.214, 21.702], [-2.922, 4.827, 23.399], [2.438, 3.587, 23.359], [-8.211, 6.313, 23.553], [-5.95, 3.954, 25.065], [-0.831, 2.75, 25.025], [-7.209, 9.424, 24.99], [0.172, 5.663, 24.995], [-10.3, 8.596, 25.098], [-5.098, 7.06, 24.998], [-2.995, 4.787, 26.891], [2.806, 3.403, 27.048], [-8.98, 6.443, 27.541]]}}], "notes_on_the_results": {"notes": ["the chemical potentials given are in the middle of the range that the two crystals allow; the search could add or remove atoms at those, as if from a reservoir, and the interface energy includes what that gained; had the two crystals been their only source, with pure elements left over, the same cells would give about −0.8 J/m², or less if those elements reacted in turn", "in all of its cells the two crystals have mixed, so the interface isn't abrupt: the barrier there is that of the mixed layer found, and not of the contact's own crystal and face, and the interface energy includes the heat of that reaction, as far as this thin cell and short search let it go"]}, "run_times": ["structure search with the learned potential PET-MAD, 2 runs (75 to 146 atoms): 366 to 650 s each on 16 vCPUs (AMD EPYC).", "r²SCAN relaxation in our DFT code, 2 runs (75 to 146 atoms): 82 to 301 s each on 16 vCPUs (AMD EPYC, Intel Xeon).", "r²SCAN single point in our DFT code (75 atoms): 315 s on 16 vCPUs (Intel Xeon).", "r²SCAN single point in our DFT code (146 atoms): 144 s on 16 vCPUs (AMD EPYC)."]}